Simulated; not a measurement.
{"formula": "KMgCl3", "space_group": "Pnma", "property": "relaxed structure and formation energy", "method": {"name": "r²SCAN", "program": "dft", "known_error": "On oxides and halides in our tests, it missed measured formation enthalpies by 0.07 eV per atom and volumes by 1% on average. Its competing phases and elements may have used any of our builds. Put on one zero, their energies agreed within 0.13 meV per atom in nine of ten, but about one magnetic run in fifty ended in another state."}, "notes": ["A learned potential took the relaxation's first steps, and DFT finished it. No distortion of lower symmetry was looked for, except any that an order of spins or orbitals brings, so the crystal may be unstable against one.", "The hull is built from a list of measured and predicted phases of these elements, in the same method. Most of those were relaxed by a learned potential and then loosely by DFT, which in a few left the potential's cell as it was.", "A label such as Cl1 counts that element's sites, in the structure's order.", "The formation energy is relative to bcc K, hcp Mg and Cl₂ molecules.", "The relaxed crystal is itself among the listed phases, one from the Materials Project.", "The gap of a halide in r²SCAN is typically 25 to 35% too narrow, by our tests."], "structure": {"cell": {"a": 7.016, "b": 9.9, "c": 6.936}, "sites": [["K", "4c", 0.0436, 0.25, 0.4894], ["Mg", "4a", 0, 0, 0], ["Cl", "4c", 0.4944, 0.25, 0.5588], ["Cl", "8d", 0.2114, 0.5299, 0.7109]], "relaxed_in": "r²SCAN", "before_relaxation": {"source": "a calculated one from the Materials Project", "space_group": "Pnma", "cell": {"a": 6.998, "b": 9.916, "c": 6.956}, "sites": [["K", "4c", 0.0337, 0.25, 0.4932], ["Mg", "4a", 0, 0, 0], ["Cl", "4c", 0.4937, 0.25, 0.5514], ["Cl", "8d", 0.2131, 0.526, 0.7126]]}}, "values": {"formation_energy_eV_per_atom": -2.214, "energy_above_hull_meV_per_atom": 9, "cohesive_energy_eV_per_atom": 3.5, "band_gap_eV": 5.59, "gap_is_direct": true, "least_direct_gap_eV": 5.59, "density_g_per_cm3": 2.34, "volume_Å3_per_atom": 24.09, "magnetic_order": "none", "dimensions_of_bonding": 3, "is_polar": false, "nearest_neighbours_Å": {"Mg–Cl": 2.51, "K–Cl": 3.14}, "neighbours": {"K": "10 Cl (8 at 3.14 to 3.38 and 2 at 3.82 to 3.88 Å) [2 more Cl at 4.17 Å]", "Mg": "6 Cl (4 at 2.51 and 2 at 2.52 Å) [MgCl₆ octahedron]", "Cl1": "2 Mg at 2.51 Å (161° apart) and 4 K (2 at 3.15 to 3.20 and 2 at 3.82 to 3.88 Å)", "Cl2": "2 Mg at 2.51 and 2.52 Å (158° apart) and 3 K (1 at 3.14 and 2 at 3.38 Å)"}, "lowest_mixture_of_other_formulas": [{"formula": "K2Mg3Cl8", "space_group": "C2/m", "share_of_atoms": 0.78, "formation_energy_eV_per_atom": -2.199, "structure_is_from": "OQMD"}, {"formula": "K4MgCl6", "space_group": "R-3c", "share_of_atoms": 0.22, "formation_energy_eV_per_atom": -2.238, "structure_is_from": "Alexandria"}], "energy_above_that_mixture_meV_per_atom": -6}, "measured": ["Measured: density 2.34 g/cm³ (orthorhombic perovskite, single crystal, direct density measurement)."], "notes_on_the_results": {"notes": ["Through its 6 Cl, Mg shares corners with 6 Mg (Mg–Cl–Mg 158 to 161°). That count leaves out K.", "The crystal lies 9 meV per atom above another structure of this formula, one from Alexandria in space group Pnma too but with its atoms arranged differently. That structure has a formation energy of −2.223 eV per atom and 24.2 Å³ per atom, and is listed with 20 atoms in its primitive cell. On its own mesh of k-points, that structure's gap is 5.8 eV in r²SCAN.", "No moments survive from a start with parallel spins.", "The band gap is direct, at Γ."]}, "run_times": {"relaxation_and_ground_state": ["r²SCAN single point, 2 runs (20 atoms): 16 s (24 k-points, spin-polarised) and 21 s (90 k-points) on 4 vCPUs (AMD EPYC).", "r²SCAN relaxation (20 atoms, 24 k-points, 4 steps): 9 s on 16 vCPUs (AMD EPYC).", "r²SCAN single point with band energies, 2 runs (20 atoms, 24 k-points): 9 s (bands at 25 k-points) and 12 s (bands at 57 k-points) on 16 vCPUs (AMD EPYC).", "Together these used 10 vCPU-minutes."]}}